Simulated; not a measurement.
{"formula": "FeNi14Zn", "space_group": "Amm2", "property": "band gap", "method": {"name": "HSE06, without phonons or spin–orbit coupling", "program": "dft", "known_error": "In our tests HSE06 closed several narrow gaps, of up to 0.3 eV, and an optical one of 0.75 eV. A zero can also be false where the real crystal has a lower symmetry."}, "notes": ["The remaining notes are on the crystal's structure and ground state.", "r²SCAN puts the magnetic metals Cr, Fe and Co too low in energy beside many of their compounds, so one that has been made can seem unstable, most of all where that element is among its competing phases.", "r²SCAN can give a metal moments that are too large, or that the real one lacks, and can choose the wrong order."], "structure": {"cell": {"a": 8.089, "b": 4.978, "c": 8.536}, "sites": [["Fe", "2a", 0, 0, 0], ["Ni", "2b", 0.5, 0, 0.1638], ["Ni", "2b", 0.5, 0, 0.6637], ["Ni", "4c", 0.2499, 0, 0.8323], ["Ni", "4c", 0.2516, 0, 0.3312], ["Ni", "4d", 0, 0.2487, 0.7493], ["Ni", "4e", 0.5, 0.2501, 0.9126], ["Ni", "8f", 0.2514, 0.2485, 0.0818], ["Zn", "2a", 0, 0, 0.4995]], "relaxed_in": "r²SCAN", "starting_structure": "a calculated one from the Alexandria database"}, "values": {"band_gap_eV": 0.0}, "ground_state": {"method": "r²SCAN", "program": "dft", "energy_above_hull_meV_per_atom": 50, "band_gap_eV": 0.0, "magnetic_order": "ferromagnetic"}, "notes_on_the_results": {"notes": ["Neither spin has a gap at the Fermi level in HSE06."]}, "run_times": {"this_property": ["HSE06 single point with band energies (16 atoms, 108 k-points, bands at 12 k-points, spin-polarised): 5.4 min on 16 vCPUs (Intel Xeon).", "HSE06 single point (16 atoms, 108 k-points, spin-polarised): 5.8 min on 16 vCPUs (Intel Xeon).", "Together these used 3.0 vCPU-hours."]}}